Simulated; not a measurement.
{"formula": "Sr2AgZn3Si4", "space_group": "P-4m2", "property": "orbital make-up of the electronic states", "method": {"name": "r²SCAN, with Löwdin's projections of the states", "program": "our DFT code", "known_error": "In our tests on 61 crystals, our DFT code and VASP agreed within 0.05 eV on a centre and 1 point on a share nine times in ten, but another choice of orbitals often changes a share by 10 to 60% of itself, and typically moves a centre by 0.1 eV, or by 0.3 for an early metal's d and 0.7 for a metal's p."}, "notes": ["Our DFT code projects the states on free atoms' orbitals, made orthogonal by Löwdin's method, and our own script averages over energy, so counts and shares are approximate.", "A shell's centre is the mean energy of the middle 80% of its filled states, over all its element's atoms, and its marks are the means around their 10% and 90% points. Its count includes its share of the bonds, so a formally empty shell has one too.", "In our tests against measurement (in arXiv:1505.05245 and arXiv:2007.11150), r²SCAN put the d states of Zn and Cd 1.6 to 3.2 eV too high.", "Energies are from the Fermi level, and states are counted down to −12 eV, or −17 for Zn 3d and Si 3p. A shell may have gaps between its marks, so its centre is a mean and needn't be a level. Weight in a distant band can pull a mark far out, and the centre too.", "Densities of states are of both spins, and are converged to about 5%, except beside narrow peaks and in dips. Those at the Fermi level are averaged over about 0.1 eV, so beside a steep edge they take in its tail.", "The rest of the states lies in shells that aren't named, such as most elements' outer s, or in no orbital, as between the atoms. Most metals' empty p shells aren't projected on, so their neighbours' counts and shares take in part of that weight.", "The empty d shell of Sr is projected on for the shares, and not for the counts.", "The d shell of Sr is wide enough to take in part of the neighbours' states, so its weight at the Fermi level can be too high."], "values": {"filled_shells": {"Ag 4d": {"electrons_per_atom": 9.8, "centre_eV": -5.37, "lower_mark_eV": -6.2, "upper_mark_eV": -3.9}, "Zn 3d": {"electrons_per_atom": 9.9, "centre_eV": -7.63, "lower_mark_eV": -8.1, "upper_mark_eV": -7.1}, "Si 3p": {"electrons_per_atom": 3.7, "centre_eV": -2.79, "lower_mark_eV": -6.7, "upper_mark_eV": -0.6}}, "states_at_the_fermi_level_per_eV_per_atom": 0.32, "mean_states_per_eV_per_atom_in_ranges_from_the_fermi_level": {"−1.5 to 0 eV": 0.4, "−0.3 to 0 eV": 0.35, "0 to 0.3 eV": 0.17, "0 to 1.5 eV": 0.18}, "shares_at_the_fermi_level_percent": {"Si 3p": 61, "Sr 4d": 18, "Ag 4d": 4, "Zn 3d": 2, "the rest": 15}, "states_at_the_fermi_level_per_eV_per_atom_of_its_element": {"Sr 4d": 0.29, "Ag 4d": 0.12, "Zn 3d": 0.021, "Si 3p": 0.5}}, "structure": {"cell": {"a": 4.271, "c": 10.611}, "sites": [["Sr", "2g", 0, 0.5, 0.2512], ["Ag", "1a", 0, 0, 0], ["Zn", "1b", 0.5, 0.5, 0], ["Zn", "2g", 0, 0.5, 0.6331], ["Si", "1c", 0.5, 0.5, 0.5], ["Si", "1d", 0, 0, 0.5], ["Si", "2g", 0, 0.5, 0.8642]], "relaxed_in": "r²SCAN", "starting_structure": "a calculated one from the Alexandria database"}, "ground_state": {"method": "r²SCAN", "program": "our DFT code", "energy_above_hull_meV_per_atom": 70, "magnetic_order": "none"}, "notes_on_the_results": {"notes": ["Within 1.5 eV of the Fermi level the density of states, per eV and atom and averaged over about 0.1 eV, is highest (0.54) at the lower end of that range. Within 1.5 eV of the Fermi level it is lowest (0.11) at +0.25 eV."]}, "run_times": {"this_property": ["Our DFT code, r²SCAN single point with density of states, 2 runs (10 atoms, 256 k-points, 1,575-point k-mesh for the density of states): 22 to 23 s each on 16 vCPUs (AMD EPYC).", "Of these, the runs added for the analysis of the shells (methods run: r²SCAN) used 6.1 vCPU-minutes.", "Of these, the runs added for the analysis of the Fermi level (methods run: r²SCAN) used 5.9 vCPU-minutes.", "A calculation may also rest on runs that weren't added for it."]}}